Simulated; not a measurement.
{"formula": "CsLi2(OH)3", "space_group": "P2_1/m", "property": "Seebeck coefficient against doping and temperature", "of": {"carriers": "electrons"}, "method": {"name": "Boltzmann equation at a constant relaxation time, on HSE06's bands with spin–orbit coupling, as our own script fitted them to its levels and r²SCAN's", "program": "The DFT code and BoltzTraP2 26.3.1", "known_error": "In our only tests with gaps over 1 eV in r²SCAN, on three oxides and TiCoSb, whose gaps reach 2.2 eV, it fell short of all 14 measured coefficients, typically by a third."}, "notes": ["BoltzTraP2 interpolated the bands from 143 k-points that symmetry leaves distinct, and misses further points near the edges by about 1 meV.", "Each mass is that of one parabolic band with as many electrons and the same conductivity or Seebeck coefficient.", "The values without an axis are for grains of all orientations side by side. In so low a symmetry the axes are the conductivity's principal ones, which are found anew at each doping and temperature.", "While one sign of carrier conducts, the coefficient depends on how the relaxation time changes with energy, and not on its length. The second set of values has scattering in proportion to the density of states, which in doped crystals missed measurements by more, nearly always falling short, and sometimes had the wrong sign.", "The highest power factor is sought among the dopings of 10¹⁷ to 10²¹ per cm³ that give the coefficient the carriers' own sign, and leave the Fermi level within 0.5 eV of the gap.", "Doping only moves the Fermi level in the static crystal's bands, which is crude at 10²¹ per cm³. Phonon drag and polarons are left out, and whether the crystal can be so doped or so heated isn't calculated.", "The remaining notes are on the crystal's structure and ground state.", "The gap in r²SCAN is typically 20 to 30% too narrow, by our tests."], "caution": "Some of these results are doubtful; see the notes after them.", "values": {"net_doping_per_cm3": [1e+18, 1e+19, 1e+20, 1e+21], "seebeck_coefficient_microvolt_per_K": {"300 K": [-405, -214, -69, null], "600 K": [-496, -300, -126, null], "900 K": [-549, -352, -168, null]}, "seebeck_coefficient_with_scattering_by_density_of_states_microvolt_per_K": {"300 K": [-355, -171, -45, null], "600 K": [-446, -252, -88, null], "900 K": [-498, -302, -123, null]}, "seebeck_coefficient_by_axis_microvolt_per_K": {"best conducting": {"300 K": [-406, -215, -70, null], "600 K": [-497, -301, -127, null], "900 K": [-551, -354, -170, null]}, "second": {"300 K": [-405, -214, -70, null], "600 K": [-496, -300, -126, null], "900 K": [-550, -353, -169, null]}, "third": {"300 K": [-404, -214, -68, null], "600 K": [-494, -298, -124, null], "900 K": [-546, -350, -165, null]}}, "conductivity_over_relaxation_time_1e18_per_ohm_m_s": {"300 K": [0.055, 0.55, 5.2, null], "600 K": [0.053, 0.53, 5.1, null], "900 K": [0.052, 0.51, 5.0, null]}, "conductivity_over_relaxation_time_by_axis_1e18_per_ohm_m_s": {"best conducting": {"300 K": [0.059, 0.59, 5.7, null], "600 K": [0.058, 0.57, 5.6, null], "900 K": [0.056, 0.56, 5.5, null]}, "second": {"300 K": [0.055, 0.54, 5.2, null], "600 K": [0.053, 0.53, 5.1, null], "900 K": [0.051, 0.51, 5.0, null]}, "third": {"300 K": [0.051, 0.51, 4.8, null], "600 K": [0.049, 0.49, 4.7, null], "900 K": [0.047, 0.47, 4.5, null]}}, "fermi_level_above_the_conduction_band_bottom_eV": {"300 K": [-0.06, 0.01, 0.15, null], "600 K": [-0.17, -0.04, 0.13, null], "900 K": [-0.3, -0.12, 0.11, null]}, "conductivity_mass_in_electron_masses": {"300 K": [0.51, 0.52, 0.54, null], "600 K": [0.53, 0.53, 0.55, null], "900 K": [0.55, 0.55, 0.56, null]}, "seebeck_mass_in_electron_masses": {"300 K": [0.5, 0.5, 0.51, null], "600 K": [0.51, 0.51, 0.52, null], "900 K": [0.51, 0.51, 0.52, null]}, "highest_power_factor_over_relaxation_time_1e10_W_per_m_K2_s": {"300 K": 2.9, "600 K": 8.1, "900 K": 14}, "doping_at_that_power_factor_per_cm3": {"300 K": 3e+19, "600 K": 9e+19, "900 K": 2e+20}, "seebeck_coefficient_at_that_power_factor_microvolt_per_K": {"300 K": -129, "600 K": -136, "900 K": -136}, "gap_of_these_bands_eV": 6.14}, "structure": {"cell": {"a": 6.353, "b": 5.291, "c": 6.32, "beta": 106.17}, "sites": [["Cs", "2e", 0.2253, 0.25, 0.3436], ["Li", "4f", 0.3155, 0.5036, 0.8497], ["O", "2e", 0.0906, 0.25, 0.8163], ["O", "2e", 0.5705, 0.25, 0.9022], ["O", "2e", 0.712, 0.25, 0.3818], ["H", "2e", -0.0314, 0.25, 0.878], ["H", "2e", 0.6157, 0.25, 0.7692], ["H", "2e", 0.8409, 0.25, 0.5067]], "relaxed_in": "r²SCAN", "starting_structure": "a measured one from the Crystallography Open Database"}, "ground_state": {"method": "r²SCAN", "program": "dft", "energy_above_hull_meV_per_atom": 0, "magnetic_order": "none"}, "notes_on_the_results": {"notes": ["The bands are r²SCAN's, corrected by a fit to HSE06's own levels at 58 k-points. Near the edges the fit misses a point that is left out of it by about 1 meV, on average.", "The bands have a gap of 6.14 eV, against a gap of 5.11 eV in r²SCAN with spin–orbit coupling.", "Within 0.3 eV of their bottom, the conduction bands have minima at Γ (one valley).", "A null Seebeck coefficient at one doping is where the Fermi level would lie over 0.5 eV beyond the gap, which wasn't calculated.", "The remaining notes are on the crystal's structure and ground state.", "Learned potentials relaxed some other structures of this formula and put them higher, and DFT didn't calculate them, so one may still be lower."]}, "run_times": {"this_property": ["r²SCAN+SOC single point with band energies, 5 runs (18 atoms, 54 k-points): from 9 s (bands at 5 k-points) to 19 s (bands at 66 k-points) on 16 vCPUs (AMD EPYC), summing to 66 s.", "Gaussian-process model of a hybrid's correction to the bands, 3 runs: 2 s each on 4 vCPUs (AMD EPYC), summing to 6 s.", "HSE06+SOC single point with band energies, 2 runs (18 atoms, 24 k-points, light settings): 58 s (bands at 20 k-points) and 92 s (bands at 27 k-points) on 16 vCPUs (AMD EPYC).", "BoltzTraP2, band interpolation and Boltzmann transport (18 atoms, 12 bands, 143 irreducible k-points): 9 s on 4 vCPUs (AMD EPYC).", "BoltzTraP2, band interpolation and search for valleys (18 atoms, 12 bands, 143 irreducible k-points): 3 s on 4 vCPUs (AMD EPYC).", "Together these used 59 vCPU-minutes."]}}